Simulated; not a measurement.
{"material": "amorphous SiO₂/largely crystalline HfO₂ with an oxide layer of 50% Ce and 50% Gd, at 10.9×10¹⁴ cations/cm²", "family": "thinner and thicker dipole layers between amorphous silica and largely crystalline hafnia", "design": {"dopant": "Ce", "codopant": "Gd", "share": 50, "cations": 12}, "added_cations_1e14_per_cm2": {"Ce": 5.44, "Gd": 5.44}, "method": "Learned potentials made this structure. NEP89 quenched the two films, and PET-MAD relaxed them, and then, with every mass set to 25 u, melted the middle of the stack at 5000 K, held it at 3200 K for 4.5 ps, cooled it to 1400 K in 9 ps and then to 100 K, and relaxed it. r²SCAN in VASP at 420 eV (PAW, Γ point, dipole correction) then relaxed it for up to 12 steps, towards 0.12 eV/Å. Atoms tagged 0 stayed where the potentials put them, and those tagged 2 moved as one body. A threshold shift is the vacuum step of a blank, which is the same stack with a layer of HfO₂, less this stack's. The learned potential is poor for open 4f shells, so it melted Y in place of Gd, and only the DFT relaxation tells the two apart. There Gd is trivalent, with its 4f electrons held in the core, so their levels are left out of the gap. Our DFT code has no PAW file of Eu, Gd or Yb with 4f in the core, so VASP calculated these cells. The undoped ones are our DFT code's. The blank's layer has as many cations as this one. What HSE06 adds to the blank is taken from a blank with eight. No cell was tested for whether bonds still join the silica to the hafnia.", "check_against_measurements": "At this dose the method failed its check. With La, Al and Y, mean shifts from the blank were 0.37 V off, where predicting no shift gives 0.29, though the three came out in the measured order. From the stack with no layer, which wasn't the check's zero, they were 0.20 V off. The measured values were interpolated or scaled from other doses, and the other elements and quantities are unchecked at this one. No measured shift was compared for Ce. Measured with Gd alone, in other stacks: about −0.35 V from a cap of unknown dose, though +0.11 V without the gate's silicon overlayer (Caraveo-Frescas et al., Applied Physics Letters, 2012).", "limits": "There is no silicon channel, gate metal or fixed charge, and the layer was put at the interface by hand. The potentials have no explicit long-range electrostatics. PET-MAD's energies favour large dipoles more than r²SCAN's do, so it probably exaggerates differences between layers. The slab's free faces can set its gap. The melt's height is fixed by an assumed volume for each oxide, which the added thickness mostly repeats.", "note": "This is one small glass. Its step scatters from glass to glass by 0.6 to 1.2 V, depending on the layer, so only the mean of many is a prediction. A state's shares are of its weight inside VASP's PAW spheres, and another division would give other shares.", "zero_of_the_shifts": "The blank only adds HfO₂ to HfO₂, which should shift nothing, yet its vacuum step lies 0.41 ± 0.05 V from that of the stack with no layer, for an unknown cause. So the zero of these shifts is unsure by about that much, and those from the blank were mostly more negative than the measured ones.", "threshold_shift_of_all_cells_V": {"mean": -0.702, "standard_error": 0.07, "cells": 125, "mean_from_the_stack_with_no_layer": -0.285}, "r2SCAN": {"vacuum_step_hafnia_less_silica_eV": -0.062, "slab_gap_eV": 0.652, "highest_filled_state_shares": {"O": 0.95, "Si": 0.0, "Hf": 0.05, "Gd": 0.0, "Ce": 0.0}, "lowest_empty_state_shares": {"O": 0.01, "Si": 0.0, "Hf": 0.0, "Gd": 0.0, "Ce": 0.99}, "threshold_shift_V": -1.777, "largest_force_left_eV_per_angstrom": 0.247, "dopants": {"Ce": {"effective_coordination_number": 4.0, "oxygen_bond_angstrom": 2.168, "share_of_its_oxygens_on_Si": 0.3, "share_of_its_oxygens_on_Hf": 0.48}, "Gd": {"effective_coordination_number": 5.8, "oxygen_bond_angstrom": 2.319, "share_of_its_oxygens_on_Si": 0.44, "share_of_its_oxygens_on_Hf": 0.41}}, "Si_O_Si_bridges": 38, "oxygens_on_one_Si": 20, "O_O_bonds": 0}, "structure_from_the_learned_potentials": {"cell_angstrom": [10.5, 10.5, 31.0], "elements": "O O O O O Si Si O O O O O O O Si O O Si O O O Si Si Si Si O O Si O O O Si O Si O O O O O O O Si O O O Si O Si O O Si Si O O Si O Si O O Si Si O O O Si O Si O O Si O Si O O O O Hf Hf O Hf Hf O O O O O O O O Hf O O Hf Hf O Hf O Hf Hf O O O Hf O Hf Hf O Hf O Hf O O O O Hf O Hf Hf O Hf O Hf O Hf O O O O O O O O O O O O O O O Hf Hf Hf O O O O O O O O Gd O O Gd Gd O O Ce O O O Gd O Ce O O Ce O Ce O O Gd Ce Ce Gd O O", "tags": "000100001100000111100001011101001111100100100110101111101101001110011110211212212211111222212122211111211222112122121222111211122212112221212112111111111111111111111111111111111", "positions_angstrom": [[8.595, 2.858, 5.374], [7.49, 2.323, 7.685], [4.572, 2.184, 7.969], [5.698, 8.125, 12.638], [8.938, 7.068, 8.626], [7.246, 3.088, 6.276], [4.482, 1.883, 6.38], [7.182, 4.684, 6.558], [9.065, 9.349, 12.713], [5.292, 10.307, 9.271], [0.291, 10.341, 8.039], [3.583, 8.041, 5.923], [9.866, 8.601, 6.333], [5.073, 6.066, 6.487], [10.054, 2.414, 5.977], [8.745, 3.67, 9.673], [0.319, 7.426, 11.886], [4.724, 1.416, 9.417], [4.856, 5.103, 12.246], [5.875, 2.416, 5.696], [7.478, 7.368, 6.524], [3.532, 6.531, 6.527], [8.811, 2.454, 8.607], [4.151, 8.57, 12.314], [6.568, 6.095, 7.061], [7.625, 3.781, 12.177], [3.245, 0.747, 9.97], [6.58, 6.118, 19.889], [2.935, 6.519, 8.047], [3.417, 4.746, 10.016], [10.207, 0.818, 5.639], [3.209, 9.513, 6.51], [2.126, 5.522, 12.156], [10.453, 9.03, 11.831], [8.583, 5.776, 14.125], [0.658, 5.674, 14.845], [8.921, 1.114, 9.548], [2.65, 5.409, 5.713], [6.499, 6.269, 8.682], [5.626, 2.03, 10.559], [4.184, 0.282, 6.135], [2.167, 3.931, 6.254], [1.068, 5.886, 9.778], [8.343, 9.506, 8.152], [10.048, 2.59, 7.587], [7.645, 6.903, 9.645], [0.222, 7.731, 19.693], [9.527, 10.202, 9.049], [1.863, 8.151, 17.014], [0.786, 3.398, 5.55], [3.434, 4.656, 11.649], [9.675, 4.968, 14.95], [9.894, 9.334, 10.326], [3.698, 8.521, 10.673], [0.746, 5.93, 11.384], [2.064, 4.099, 7.888], [3.756, 9.694, 9.553], [7.013, 6.103, 18.32], [1.741, 9.798, 5.915], [8.61, 4.439, 11.129], [8.673, 8.107, 7.357], [3.147, 9.31, 8.113], [7.96, 5.933, 10.88], [7.83, 9.203, 15.114], [9.19, 9.642, 14.372], [3.262, 2.797, 5.849], [2.335, 5.307, 8.959], [7.168, 8.294, 10.281], [9.554, 0.718, 14.558], [10.379, 2.022, 15.07], [1.132, 10.009, 12.232], [0.245, 10.005, 6.449], [3.994, 2.661, 25.559], [9.568, 9.627, 17.55], [4.267, 1.699, 14.124], [1.552, 2.66, 25.619], [1.058, 1.588, 20.733], [2.702, 4.41, 25.194], [9.202, 7.909, 23.605], [5.089, 0.865, 17.667], [0.113, 6.159, 24.095], [9.242, 9.664, 25.555], [7.104, 0.887, 20.111], [8.584, 3.464, 19.315], [5.153, 6.051, 22.056], [4.921, 9.594, 21.83], [2.32, 0.079, 20.566], [9.242, 2.664, 25.558], [6.8, 2.662, 25.612], [2.7, 0.909, 25.193], [6.481, 0.912, 23.794], [7.63, 9.562, 21.728], [7.948, 4.411, 25.186], [4.042, 7.66, 21.52], [1.552, 9.658, 25.618], [0.115, 2.661, 24.089], [9.204, 0.918, 23.601], [1.42, 6.211, 20.448], [4.067, 0.965, 21.13], [3.158, 7.924, 13.4], [6.587, 2.434, 18.006], [6.514, 6.581, 15.753], [2.701, 7.908, 25.195], [5.247, 2.665, 21.874], [3.979, 4.366, 21.498], [5.363, 6.162, 24.085], [6.477, 4.412, 23.795], [7.948, 7.91, 25.187], [4.45, 9.916, 16.329], [6.623, 2.88, 20.021], [3.954, 0.912, 23.607], [6.828, 0.804, 12.885], [6.801, 6.162, 25.611], [3.994, 9.664, 25.565], [8.66, 0.774, 21.61], [3.952, 7.916, 23.608], [3.041, 3.434, 18.364], [7.951, 0.912, 25.185], [1.23, 0.91, 23.803], [0.116, 9.659, 24.088], [10.42, 6.071, 21.92], [9.227, 4.34, 21.258], [4.677, 10.319, 19.401], [5.364, 2.661, 24.086], [3.441, 1.871, 17.034], [2.732, 7.799, 19.998], [10.4, 2.689, 21.948], [1.228, 4.412, 23.808], [1.554, 6.159, 25.626], [3.997, 6.162, 25.562], [7.892, 2.804, 21.652], [6.802, 9.662, 25.613], [9.244, 4.886, 16.57], [10.291, 9.9, 21.975], [9.199, 4.417, 23.602], [3.95, 4.415, 23.605], [9.242, 6.161, 25.566], [1.607, 4.117, 17.061], [1.229, 7.906, 23.806], [10.333, 3.8, 17.957], [5.363, 9.662, 24.089], [6.438, 9.396, 20.046], [9.783, 3.403, 14.465], [6.479, 7.912, 23.796], [6.756, 9.85, 17.94], [9.789, 0.804, 19.873], [4.307, 4.369, 17.021], [2.898, 4.852, 19.804], [3.246, 3.117, 12.136], [2.702, 2.575, 21.486], [5.711, 2.864, 12.692], [10.054, 2.104, 16.705], [7.98, 8.252, 19.464], [2.573, 1.099, 12.708], [9.161, 7.978, 21.314], [1.265, 2.476, 18.996], [1.441, 1.935, 14.588], [1.65, 7.522, 14.958], [2.683, 6.095, 21.977], [7.85, 5.897, 20.912], [4.266, 10.184, 12.505], [3.254, 3.18, 15.322], [6.396, 1.125, 15.974], [6.885, 10.08, 11.324], [10.121, 4.796, 11.648], [4.476, 2.303, 19.486], [8.5, 0.812, 17.946], [5.597, 7.451, 20.11], [5.603, 10.3, 14.71], [10.461, 8.724, 14.788], [0.114, 4.832, 19.701], [7.816, 8.011, 17.22], [1.36, 9.148, 18.706], [6.422, 4.66, 16.618], [6.554, 6.08, 13.517], [5.667, 4.724, 20.025], [5.809, 4.164, 14.611]]}, "structure_after_r2SCAN": {"cell_angstrom": [10.5, 10.5, 31.0], "elements": "O O O O O Si Si O O O O O O O Si O O Si O O O Si Si Si Si O O Si O O O Si O Si O O O O O O O Si O O O Si O Si O O Si Si O O Si O Si O O Si Si O O O Si O Si O O Si O Si O O O O Hf Hf O Hf Hf O O O O O O O O Hf O O Hf Hf O Hf O Hf Hf O O O Hf O Hf Hf O Hf O Hf O O O O Hf O Hf Hf O Hf O Hf O Hf O O O O O O O O O O O O O O O Hf Hf Hf O O O O O O O O Gd O O Gd Gd O O Ce O O O Gd O Ce O O Ce O Ce O O Gd Ce Ce Gd O O", "tags": "000100001100000111100001011101001111100100100110101111101101001110011110211212212211111222212122211111211222112122121222111211122212112221212112111111111111111111111111111111111", "positions_angstrom": [[8.595, 2.858, 5.374], [7.49, 2.323, 7.685], [4.572, 2.184, 7.969], [5.791, 8.125, 12.582], [8.938, 7.068, 8.626], [7.246, 3.088, 6.276], [4.482, 1.883, 6.38], [7.182, 4.684, 6.558], [9.106, 9.345, 12.684], [5.316, 10.293, 9.223], [0.291, 10.341, 8.039], [3.583, 8.041, 5.923], [9.866, 8.601, 6.333], [5.073, 6.066, 6.487], [10.054, 2.414, 5.977], [8.762, 3.668, 9.676], [0.306, 7.414, 11.851], [4.759, 1.402, 9.392], [4.926, 5.174, 12.132], [5.875, 2.416, 5.696], [7.478, 7.368, 6.524], [3.532, 6.531, 6.527], [8.811, 2.454, 8.607], [4.254, 8.593, 12.237], [6.568, 6.095, 7.061], [7.686, 3.818, 12.199], [3.287, 0.74, 9.966], [6.585, 5.977, 19.804], [2.935, 6.519, 8.047], [3.398, 4.691, 10.005], [10.207, 0.818, 5.639], [3.209, 9.513, 6.51], [2.191, 5.593, 12.132], [10.478, 9.013, 11.796], [8.67, 5.764, 14.119], [0.758, 5.777, 14.781], [8.917, 1.112, 9.544], [2.65, 5.409, 5.713], [6.499, 6.269, 8.682], [5.692, 2.018, 10.504], [4.184, 0.282, 6.135], [2.167, 3.931, 6.254], [1.074, 5.898, 9.767], [8.343, 9.506, 8.152], [10.048, 2.59, 7.587], [7.653, 6.893, 9.641], [0.147, 7.441, 19.568], [9.527, 10.202, 9.049], [1.818, 8.154, 17.059], [0.786, 3.398, 5.55], [3.483, 4.696, 11.638], [9.81, 5.007, 14.927], [9.883, 9.318, 10.306], [3.74, 8.468, 10.626], [0.786, 5.941, 11.378], [2.064, 4.099, 7.888], [3.786, 9.674, 9.538], [7.03, 5.98, 18.229], [1.741, 9.798, 5.915], [8.67, 4.445, 11.128], [8.673, 8.107, 7.357], [3.147, 9.31, 8.113], [8.006, 5.937, 10.878], [7.914, 9.188, 15.075], [9.261, 9.654, 14.33], [3.262, 2.797, 5.849], [2.335, 5.307, 8.959], [7.171, 8.289, 10.26], [9.577, 0.745, 14.496], [10.464, 2.014, 15.009], [1.181, 9.983, 12.139], [0.245, 10.005, 6.449], [4.04, 2.473, 25.446], [9.644, 9.515, 17.55], [4.339, 1.559, 14.042], [1.599, 2.472, 25.506], [1.169, 1.641, 20.552], [2.748, 4.222, 25.081], [9.248, 7.721, 23.492], [5.132, 0.794, 17.602], [0.16, 5.971, 23.982], [9.289, 9.477, 25.442], [7.3, 0.753, 19.95], [8.671, 3.26, 19.185], [5.214, 5.9, 21.942], [4.94, 9.438, 21.724], [2.327, 0.059, 20.457], [9.288, 2.476, 25.445], [6.847, 2.474, 25.499], [2.747, 0.721, 25.08], [6.528, 0.724, 23.681], [7.652, 9.469, 21.632], [7.994, 4.223, 25.073], [4.068, 7.512, 21.435], [1.598, 9.47, 25.505], [0.161, 2.473, 23.976], [9.251, 0.73, 23.488], [1.465, 6.053, 20.404], [4.092, 0.829, 21.07], [3.266, 8.142, 13.417], [6.618, 2.329, 17.941], [6.523, 6.54, 15.66], [2.747, 7.72, 25.082], [5.312, 2.477, 21.755], [4.038, 4.234, 21.4], [5.41, 5.974, 23.972], [6.524, 4.224, 23.682], [7.995, 7.723, 25.074], [4.487, 9.843, 16.282], [6.668, 2.719, 19.969], [4.0, 0.724, 23.494], [6.944, 0.786, 12.834], [6.848, 5.974, 25.498], [4.041, 9.476, 25.452], [8.804, 0.602, 21.484], [3.999, 7.728, 23.495], [3.162, 3.399, 18.234], [7.997, 0.724, 25.072], [1.276, 0.723, 23.69], [0.163, 9.471, 23.975], [10.462, 5.879, 21.84], [9.269, 4.17, 21.184], [4.767, 10.272, 19.358], [5.41, 2.473, 23.973], [3.614, 1.897, 16.883], [2.625, 7.756, 20.062], [10.43, 2.496, 21.838], [1.274, 4.224, 23.695], [1.6, 5.971, 25.513], [4.043, 5.974, 25.449], [7.953, 2.645, 21.546], [6.848, 9.474, 25.5], [9.399, 4.919, 16.548], [10.322, 9.651, 21.835], [9.245, 4.23, 23.49], [3.996, 4.228, 23.492], [9.289, 5.973, 25.454], [1.694, 4.09, 16.948], [1.276, 7.718, 23.693], [10.447, 3.736, 17.873], [5.409, 9.474, 23.976], [6.477, 9.292, 19.972], [9.925, 3.438, 14.443], [6.526, 7.725, 23.683], [6.814, 9.772, 17.854], [9.982, 0.645, 19.73], [4.376, 4.416, 16.941], [2.966, 4.768, 19.707], [3.314, 3.187, 12.239], [2.77, 2.511, 21.406], [5.767, 2.83, 12.655], [10.118, 2.063, 16.641], [7.96, 8.111, 19.377], [2.651, 1.06, 12.619], [9.118, 7.766, 21.247], [1.414, 2.405, 18.793], [1.51, 1.882, 14.506], [1.78, 7.622, 15.078], [2.75, 5.914, 21.898], [7.882, 5.704, 20.791], [4.507, 10.214, 12.243], [3.368, 3.212, 15.161], [6.468, 1.049, 15.919], [6.891, 10.074, 11.293], [10.188, 4.774, 11.636], [4.5, 2.21, 19.395], [8.5, 0.773, 17.861], [5.61, 7.324, 20.011], [5.664, 10.209, 14.67], [10.565, 8.783, 14.742], [0.209, 4.608, 19.683], [7.888, 7.897, 17.135], [1.093, 9.112, 18.845], [6.458, 4.611, 16.543], [6.642, 6.059, 13.419], [5.713, 4.56, 19.914], [5.712, 4.126, 14.536]]}, "run_times": ["melt and quench of 2 cells with the learned potential PET-MAD, 64 runs (177 atoms): 2,506 to 5,642 s each on 4 vCPUs (AMD EPYC, Intel Xeon).", "r²SCAN relaxation in VASP, 128 runs (177 atoms): 2,319 to 20,330 s each on 16 vCPUs (AMD EPYC, Intel Xeon).", "HSE06 single point in VASP, 4 runs (177 atoms): 1,984 to 5,320 s each on 16 vCPUs (AMD EPYC)."]}